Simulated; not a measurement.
{"material": "amorphous Si₀.₆Zn₀.₄O₁.₆ on monolayer WSe₂", "family": "amorphous insulators on monolayer channels", "design": {"channel": "WSe2", "host": "Si", "guest": "Zn", "share": 0.4, "nitrogen": 0}, "what": "one cell of amorphous Si₀.₆Zn₀.₄O₁.₆", "formula": "Zn19O75Si28", "method": "Quenched from the melt with the learned potential PET-MAD, which also gave the vibrations, and relaxed with its cell in r²SCAN (our DFT code). The gap with vibrations is from one snapshot, so its difference from the gap at rest is noisy. A gap is at Γ. It passes over one filled level for every 20 anions, and up to as many empty ones that are spread over fewer than ten atoms. The optical permittivity is from r²SCAN in VASP.", "check_against_measurements": {"summary": "This method failed its check, against 20 barriers for holes by photoemission on MoS₂ and WS₂ of one or more layers. A change of insulator was 1.31 eV off (root mean square), where 0.5 was allowed and predicting no change gives 1.28. The values were 1.0 eV off, and the worst, one each of TiO₂ and ZnO, 2.5 eV. Three changes of channel on silica were 0.95 eV off, against 0.57. Six conduction edges by internal photoemission were from 0.4 eV too low to 1.4 eV too high. These figures are from before hydrogen was tethered to the anions in the melt. The channel's gap, which the barrier for electrons subtracts, is unchecked, as are the density, the permittivity and the bonds.", "properties": {}}, "caveats": ["By our own rule, a cell is partly crystallised if its cations' strongest Bragg peak is over half a perfect crystal's. Glassy ones have 0.15 to 0.4 of it, and some lie between.", "The hybrid's gaps of these glasses can miss those of real films by about 2 eV either way. Silica's is 9.9 eV against a measured 8.9 (Afanas'ev and Stesmans, 2000)."], "quench_ps": 14.4, "partly_crystallised": false, "density_g_cm3": 3.029, "optical_permittivity_zz": 2.438, "gap_ev": {"r2scan": 3.578, "hse06": 4.83, "dielectric_dependent_pbe0": 7.228, "dielectric_dependent_pbe0_with_vibrations": 7.023}, "cations": {"Si": {"anions_around": 4.0, "median_bond_angstrom": 1.621}, "Zn": {"anions_around": 3.895, "median_bond_angstrom": 1.95}}, "largest_force_left_ev_angstrom": 0.027, "structure_from_learned_potential": {"lattice_angstrom": [[12.158, 0.0, 0.0], [0.0, 12.158, 0.0], [0.0, 0.0, 12.158]], "sites_fractional": [["O", 0.9234, 0.7625, 0.1769], ["O", 0.6371, 0.4016, 0.5805], ["O", 0.4559, 0.6775, 0.5232], ["Zn", 0.502, 0.3931, 0.6393], ["Zn", 0.6468, 0.1688, 0.8121], ["Si", 0.7007, 0.125, 0.4687], ["Si", 0.6764, 0.6894, 0.7195], ["O", 0.4062, 0.4039, 0.5128], ["O", 0.3393, 0.3218, 0.3295], ["O", 0.7117, 0.8173, 0.7364], ["Si", 0.2304, 0.298, 0.0345], ["Si", 0.4431, 0.3227, 0.8785], ["Zn", 0.4367, 0.7725, 0.3996], ["Zn", 0.8398, 0.0862, 0.8953], ["O", 0.7455, 0.6116, 0.8023], ["O", 0.7641, 0.4569, 0.9639], ["Si", 0.0855, 0.7972, 0.8222], ["O", 0.3246, 0.315, 0.9398], ["Si", 0.8691, 0.9248, 0.4512], ["O", 0.1174, 0.2527, 0.9785], ["O", 0.4187, 0.5207, 0.3403], ["Si", 0.6721, 0.3041, 0.3079], ["Si", 0.2419, 0.0516, 0.4821], ["O", 0.5763, 0.0853, 0.4977], ["Si", 0.9886, 0.8616, 0.2357], ["Si", 0.4361, 0.3933, 0.3826], ["Si", 0.4407, 0.6924, 0.6557], ["Zn", 0.9878, 0.7106, 0.0356], ["O", 0.5304, 0.6454, 0.0106], ["O", 0.8968, 0.6246, 0.5721], ["O", 0.1934, 0.9735, 0.0071], ["O", 0.7651, 0.3795, 0.3667], ["Si", 0.0391, 0.5485, 0.7759], ["O", 0.3425, 0.9941, 0.7903], ["O", 0.1174, 0.6235, 0.0462], ["O", 0.1997, 0.4732, 0.4799], ["O", 0.0249, 0.8455, 0.9374], ["Si", 0.0482, 0.1841, 0.8898], ["O", 0.9291, 0.2314, 0.8632], ["O", 0.4486, 0.0945, 0.3146], ["O", 0.027, 0.6839, 0.7866], ["O", 0.4362, 0.4933, 0.122], ["Si", 0.7373, 0.3293, 0.6238], ["Si", 0.1828, 0.8291, 0.3941], ["Zn", 0.3267, 0.5643, 0.5107], ["Zn", 0.544, 0.9607, 0.2291], ["O", 0.1996, 0.4214, 0.0796], ["Zn", 0.3047, 0.4923, 0.7783], ["O", 0.4536, 0.868, 0.91], ["O", 0.1149, 0.1596, 0.7802], ["O", 0.8495, 0.6508, 0.995], ["O", 0.2117, 0.7779, 0.8573], ["O", 0.1213, 0.8123, 0.5152], ["O", 0.407, 0.3734, 0.7569], ["Zn", 0.6428, 0.1759, 0.0811], ["O", 0.776, 0.0165, 0.4617], ["Zn", 0.8122, 0.6569, 0.165], ["Si", 0.8209, 0.5615, 0.9015], ["Zn", 0.2198, 0.6343, 0.9274], ["O", 0.4612, 0.6857, 0.2196], ["O", 0.9307, 0.5073, 0.8431], ["O", 0.8191, 0.8031, 0.4705], ["O", 0.5942, 0.8239, 0.1349], ["O", 0.5643, 0.0477, 0.1064], ["O", 0.2628, 0.5917, 0.1998], ["Si", 0.835, 0.4903, 0.3478], ["O", 0.172, 0.0083, 0.5926], ["O", 0.4166, 0.8194, 0.6901], ["O", 0.6635, 0.611, 0.1684], ["O", 0.7475, 0.2135, 0.5541], ["O", 0.7584, 0.0467, 0.7588], ["O", 0.5548, 0.3471, 0.3514], ["Zn", 0.1076, 0.5011, 0.3675], ["O", 0.3559, 0.5627, 0.9208], ["O", 0.2699, 0.2116, 0.1227], ["O", 0.0361, 0.4975, 0.6512], ["Si", 0.1576, 0.5327, 0.138], ["Si", 0.0651, 0.9592, 0.011], ["O", 0.5112, 0.9094, 0.3786], ["O", 0.7102, 0.9282, 0.9241], ["Si", 0.4465, 0.9128, 0.7816], ["O", 0.6954, 0.1782, 0.3449], ["O", 0.0187, 0.944, 0.1345], ["O", 0.9476, 0.4757, 0.4312], ["O", 0.5163, 0.4225, 0.939], ["O", 0.7326, 0.1879, 0.9574], ["Si", 0.4608, 0.5313, 0.9938], ["Si", 0.4753, 0.0322, 0.4282], ["O", 0.5467, 0.6594, 0.7326], ["Zn", 0.2425, 0.3232, 0.4651], ["Si", 0.0773, 0.9105, 0.5932], ["Si", 0.6904, 0.9369, 0.794], ["Si", 0.3906, 0.5708, 0.2203], ["O", 0.846, 0.5051, 0.2177], ["O", 0.962, 0.952, 0.5435], ["O", 0.2113, 0.9617, 0.3873], ["Zn", 0.3009, 0.8995, 0.9342], ["Si", 0.9322, 0.496, 0.5685], ["O", 0.0955, 0.8085, 0.2952], ["O", 0.0684, 0.8846, 0.7235], ["Si", 0.5669, 0.6951, 0.131], ["O", 0.6939, 0.6686, 0.5887], ["O", 0.6749, 0.3108, 0.174], ["O", 0.0647, 0.5157, 0.2279], ["O", 0.2105, 0.1749, 0.4595], ["O", 0.2834, 0.7467, 0.388], ["Si", 0.7946, 0.6781, 0.5053], ["Zn", 0.8038, 0.321, 0.8913], ["O", 0.1558, 0.5168, 0.8268], ["O", 0.5086, 0.2112, 0.8686], ["O", 0.3399, 0.6055, 0.6727], ["Zn", 0.7212, 0.4554, 0.1176], ["O", 0.3713, 0.0299, 0.5124], ["O", 0.7769, 0.6021, 0.3966], ["Zn", 0.2231, 0.0682, 0.7448], ["Zn", 0.3519, 0.1891, 0.2432], ["Zn", 0.5781, 0.9236, 0.006], ["O", 0.8493, 0.4023, 0.6067], ["O", 0.7234, 0.2981, 0.7517], ["O", 0.9182, 0.9282, 0.3271], ["O", 0.0019, 0.0615, 0.9493], ["O", 0.5635, 0.9709, 0.7559]]}, "structure_after_r2scan": {"lattice_angstrom": [[12.498, -0.032, -0.209], [-0.032, 11.827, -0.106], [-0.209, -0.106, 11.978]], "sites_fractional": [["O", 0.9276, 0.7673, 0.1792], ["O", 0.6152, 0.4239, 0.5908], ["O", 0.4622, 0.6812, 0.5247], ["Zn", 0.4822, 0.4056, 0.6472], ["Zn", 0.6461, 0.18, 0.8099], ["Si", 0.7029, 0.1357, 0.4611], ["Si", 0.69, 0.6926, 0.7094], ["O", 0.404, 0.3636, 0.5107], ["O", 0.3305, 0.3323, 0.3121], ["O", 0.7251, 0.8228, 0.7333], ["Si", 0.2252, 0.2841, 0.039], ["Si", 0.4383, 0.3074, 0.8904], ["Zn", 0.4402, 0.7687, 0.396], ["Zn", 0.8318, 0.0841, 0.8995], ["O", 0.7631, 0.6123, 0.788], ["O", 0.7681, 0.4637, 0.9569], ["Si", 0.093, 0.7957, 0.8238], ["O", 0.3283, 0.2881, 0.9565], ["Si", 0.8821, 0.9426, 0.4514], ["O", 0.1155, 0.2554, 0.9663], ["O", 0.4181, 0.5206, 0.3571], ["Si", 0.6607, 0.3098, 0.2962], ["Si", 0.2576, 0.0464, 0.4821], ["O", 0.5886, 0.0806, 0.493], ["Si", 0.0007, 0.8639, 0.2397], ["Si", 0.4318, 0.3827, 0.3819], ["Si", 0.4537, 0.6796, 0.6582], ["Zn", 0.9947, 0.7058, 0.0426], ["O", 0.5169, 0.6434, 0.0195], ["O", 0.9044, 0.6403, 0.5633], ["O", 0.19, 0.9863, 0.9871], ["O", 0.7493, 0.3944, 0.3558], ["Si", 0.0401, 0.5434, 0.7727], ["O", 0.3443, 0.9921, 0.7878], ["O", 0.1194, 0.6166, 0.0529], ["O", 0.2025, 0.4732, 0.488], ["O", 0.0305, 0.8416, 0.938], ["Si", 0.0402, 0.1796, 0.8836], ["O", 0.925, 0.2289, 0.8533], ["O", 0.4429, 0.1014, 0.3203], ["O", 0.0337, 0.6826, 0.7775], ["O", 0.4343, 0.4861, 0.1335], ["Si", 0.718, 0.3516, 0.6229], ["Si", 0.1887, 0.8167, 0.4012], ["Zn", 0.3202, 0.5815, 0.4962], ["Zn", 0.5323, 0.9739, 0.2266], ["O", 0.2072, 0.4147, 0.082], ["Zn", 0.3016, 0.4786, 0.778], ["O", 0.4484, 0.867, 0.9195], ["O", 0.1019, 0.143, 0.7745], ["O", 0.8551, 0.6616, 0.9909], ["O", 0.2139, 0.7713, 0.8668], ["O", 0.1257, 0.8115, 0.5197], ["O", 0.398, 0.3496, 0.7655], ["Zn", 0.6196, 0.1874, 0.0554], ["O", 0.7961, 0.0415, 0.4583], ["Zn", 0.8106, 0.667, 0.1571], ["Si", 0.8298, 0.5659, 0.8962], ["Zn", 0.2172, 0.6234, 0.9343], ["O", 0.4649, 0.6831, 0.2325], ["O", 0.9398, 0.5079, 0.8486], ["O", 0.8221, 0.8229, 0.4663], ["O", 0.5851, 0.83, 0.1406], ["O", 0.5507, 0.057, 0.1006], ["O", 0.2667, 0.5902, 0.2073], ["Si", 0.8317, 0.4966, 0.3375], ["O", 0.1832, 0.0148, 0.5897], ["O", 0.4022, 0.796, 0.7059], ["O", 0.6661, 0.6184, 0.166], ["O", 0.733, 0.2372, 0.5457], ["O", 0.741, 0.0542, 0.756], ["O", 0.5466, 0.3431, 0.3444], ["Zn", 0.0998, 0.4913, 0.3795], ["O", 0.3484, 0.5494, 0.9269], ["O", 0.2402, 0.1915, 0.1313], ["O", 0.024, 0.4895, 0.6469], ["Si", 0.1628, 0.5248, 0.1458], ["Si", 0.0685, 0.9617, 0.0095], ["O", 0.5062, 0.9095, 0.3743], ["O", 0.7049, 0.9337, 0.925], ["Si", 0.4401, 0.9019, 0.7867], ["O", 0.6902, 0.1822, 0.3336], ["O", 0.0405, 0.9429, 0.1386], ["O", 0.9387, 0.4733, 0.4273], ["O", 0.5088, 0.4148, 0.9485], ["O", 0.7358, 0.1947, 0.9587], ["Si", 0.4522, 0.524, 0.0038], ["Si", 0.4792, 0.0343, 0.4311], ["O", 0.5655, 0.6649, 0.7302], ["Zn", 0.2502, 0.3215, 0.4641], ["Si", 0.0881, 0.9178, 0.5958], ["Si", 0.6829, 0.9382, 0.7917], ["Si", 0.3909, 0.5664, 0.2318], ["O", 0.8493, 0.5085, 0.2068], ["O", 0.9738, 0.9619, 0.5497], ["O", 0.2323, 0.9462, 0.3896], ["Zn", 0.3021, 0.9007, 0.9409], ["Si", 0.9213, 0.504, 0.5639], ["O", 0.1019, 0.799, 0.2987], ["O", 0.0856, 0.8902, 0.7277], ["Si", 0.5632, 0.6972, 0.1386], ["O", 0.7031, 0.6756, 0.576], ["O", 0.6595, 0.3203, 0.1616], ["O", 0.0724, 0.5026, 0.2324], ["O", 0.2286, 0.1667, 0.4344], ["O", 0.2842, 0.7268, 0.404], ["Si", 0.8018, 0.6935, 0.4966], ["Zn", 0.8087, 0.3232, 0.888], ["O", 0.1569, 0.5093, 0.8187], ["O", 0.517, 0.2014, 0.8899], ["O", 0.3763, 0.5673, 0.6681], ["Zn", 0.7212, 0.4582, 0.1083], ["O", 0.3837, 0.0323, 0.521], ["O", 0.7857, 0.618, 0.3827], ["Zn", 0.2231, 0.0677, 0.7626], ["Zn", 0.3231, 0.1782, 0.2583], ["Zn", 0.5777, 0.9274, 0.0065], ["O", 0.8247, 0.4295, 0.6032], ["O", 0.7157, 0.3123, 0.7509], ["O", 0.9389, 0.9396, 0.331], ["O", 0.9946, 0.0614, 0.9531], ["O", 0.5556, 0.9501, 0.7533]]}, "run_times": ["r²SCAN and HSE06 on the channel in our DFT code, 2 runs (3 to 12 atoms): 24 to 45 s each on 16 vCPUs (AMD EPYC, Intel Xeon).", "melt, quench and vibrations of the glass with PET-MAD, 6 runs (122 atoms): 2,697 to 2,878 s each on 4 vCPUs (AMD EPYC).", "r²SCAN relaxation of the glass in our DFT code, 6 runs (122 atoms): 126 to 571 s each on 16 vCPUs (AMD EPYC).", "levels of the glass in our DFT code, once with HSE06 and twice with dielectric-dependent PBE0, 6 runs (122 atoms): 327 to 567 s each on 16 vCPUs (AMD EPYC, Intel Xeon).", "melt and quench of the film with PET-MAD, 16 runs (155 atoms): 1,751 to 3,048 s each on 4 vCPUs (AMD EPYC).", "relaxation of the sheet on the film with PET-MAD and D3, 16 runs (191 atoms): 225 to 1,065 s each on 4 vCPUs (AMD EPYC).", "r²SCAN+rVV10 relaxation of the stack in our DFT code, 16 runs (191 atoms): 89 to 260 s each on 16 vCPUs (AMD EPYC, Intel Xeon)."]}